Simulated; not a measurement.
{"formula": "TaSbO5", "space_group": "C2/c", "property": "electric field gradients and quadrupole couplings", "method": {"name": "r²SCAN", "program": "dft", "known_error": "In our tests on 74 crystals, 83 quadrupole couplings of various elements lay typically 10% from the measured ones, and within 25% four times in five, though small ones can be far off."}, "notes": ["The gradients are for atoms at rest. Vzz is the tensor's principal value of largest size. A coupling is the size of eQVzz/h, for the isotope's tabulated quadrupole moment Q (Stone, IAEA, INDC(NDS)-0833, 2021). A site's number counts its element's sites in the structure's order.", "Spin–orbit coupling is left out, which can move the gradients at and beside Ta and Sb. In our tests it moved some heavy elements' by next to nothing, and Bi's in Bi₂Se₃ by over half.", "The remaining notes are on the crystal's structure and ground state.", "In a wide-gap oxide of Ti, V, Nb, Ta, Mo or W, the gap in r²SCAN is typically 0 to 15% below the measured edge of absorption, by our tests."], "caution": "Some of these results are doubtful; see the notes after them.", "structure": {"cell": {"a": 8.423, "b": 6.19, "c": 7.207, "beta": 115}, "sites": [["Ta", "4e", 0, 0.4673, 0.25], ["Sb", "4a", 0, 0, 0], ["O", "4e", 0, 0.1252, 0.25], ["O", "8f", 0.0129, 0.313, 0.9568], ["O", "8f", 0.2483, 0.4683, 0.3666]], "relaxed_in": "r²SCAN", "starting_structure": "a calculated one from the Alexandria database"}, "values": {"sites": {"Ta": {"Vzz_1e21_V_per_m2": -56.9, "asymmetry": 0.48, "isotope": "181Ta", "quadrupole_coupling_size_MHz": 4359, "highest_NQR_line_MHz": 911}, "Sb": {"Vzz_1e21_V_per_m2": 10.1, "asymmetry": 0.83, "Vzz_axis": "at 88° to its shortest bond (to O)", "isotope": "121Sb", "quadrupole_coupling_size_MHz": 132, "highest_NQR_line_MHz": 36.0}, "O1": {"Vzz_1e21_V_per_m2": -11.2, "asymmetry": 0.24, "isotope": "17O", "quadrupole_coupling_size_MHz": 6.92, "highest_NQR_line_MHz": 2.05}, "O2": {"Vzz_1e21_V_per_m2": -9.39, "asymmetry": 0.78, "isotope": "17O", "quadrupole_coupling_size_MHz": 5.81, "highest_NQR_line_MHz": 1.6}, "O3": {"Vzz_1e21_V_per_m2": 8.52, "asymmetry": 0.11, "isotope": "17O", "quadrupole_coupling_size_MHz": 5.28, "highest_NQR_line_MHz": 1.58}}}, "ground_state": {"method": "r²SCAN", "program": "dft", "energy_above_hull_meV_per_atom": 13, "magnetic_order": "none"}, "notes_on_the_results": {"notes": ["By Löwdin's projections, Sb's p orbital along the axis of Vzz holds 0.56 electrons, and the two across it 0.58 each on average. These counts move charge from anions to cations, so they compare only between sites with like neighbours, and to about 0.03 electron. In our tests an imbalance of under 0.2 electron followed the gradient poorly.", "Where the asymmetry is near 1, Vzz's sign and axis say little.", "The remaining notes are on the crystal's structure and ground state.", "The crystal lies 13 meV per atom above another structure of this formula, one from our own calculations in space group Cc."]}, "run_times": {"this_property": ["r²SCAN single point with electric field gradients (14 atoms, 245 k-points): 13 s on 4 vCPUs (AMD EPYC).", "r²SCAN single point (14 atoms, 245 k-points): 20 s on 4 vCPUs (AMD EPYC).", "Together these used 2.2 vCPU-minutes."]}}